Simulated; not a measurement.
{"formula": "GaNb3O9", "space_group": "Pmc2_1", "property": "band gap", "method": {"name": "HSE06, without phonons or spin–orbit coupling, but for the values that name the coupling", "program": "dft"}, "notes": ["HSE06's band edges were sought on its k-mesh, at points where the ground state's bands lie at or near their edges, and where its own levels pointed to a narrower gap. So a place that symmetry doesn't fix is usually taken from those bands, and is only rough.", "Coordinates of k are in the reciprocal axes of the conventional cell."], "structure": {"cell": {"a": 8.649, "b": 4.851, "c": 7.482}, "sites": [["Ga", "2a", 0, 0.0274, 0], ["Nb", "2b", 0.5, 0.0114, 0.1856], ["Nb", "4c", 0.1914, 0.488, 0.7612], ["O", "2a", 0, 0.2435, 0.3108], ["O", "2a", 0, 0.2571, 0.6676], ["O", "2b", 0.5, 0.1556, 0.9682], ["O", "4c", 0.1582, 0.3023, 0.9905], ["O", "4c", 0.3234, 0.2374, 0.6535], ["O", "4c", 0.3394, 0.2557, 0.3012]], "relaxed_in": "r²SCAN", "starting_structure": "a calculated one from the Open Quantum Materials Database"}, "values": {"band_gap_eV": 4.05, "gap_type": "indirect, but nearly direct", "valence_top_at": "zone-boundary point k = (0, 0, 0.5)", "conduction_bottom_at": "Γ", "least_direct_gap_eV": 4.07, "least_direct_gap_at": "near k = (0, 0, 0.32)", "band_gap_with_spin_orbit_eV": 4.05}, "ground_state": {"method": "r²SCAN", "program": "dft", "energy_above_hull_meV_per_atom": 90, "band_gap_eV": 3.06, "magnetic_order": "none"}, "notes_on_the_results": {"notes": ["Spin–orbit coupling doesn't change the gap in r²SCAN on this structure, and so is taken not to change HSE06's.", "The remaining notes are on the crystal's structure and ground state.", "The crystal's relaxation began in space group P2_1 with 26 atoms in the primitive cell, and ended within 0.03 Å of the higher symmetry of space group Pmc2_1."], "on_the_method": {"known_error": "In our tests on 35 oxides of early transition metals to which it gave over 4 eV, HSE06's gap was always wider than the measured one, mostly an edge of absorption, by 1.0 eV on average."}}, "run_times": {"this_property": ["HSE06 single point with band energies (26 atoms, 24 k-points, bands at 7 k-points): 64 s on 16 vCPUs (AMD EPYC).", "r²SCAN+SOC single point with band energies (26 atoms, 36 k-points, with a search for the band edges over many further k-points): 1.9 min on 16 vCPUs (AMD EPYC).", "Together these used 48 vCPU-minutes.", "Of these, the runs added for a study of the band edges with spin–orbit coupling (methods run: r²SCAN+SOC) used 31 vCPU-minutes.", "A calculation may also rest on runs that weren't added for it."]}}